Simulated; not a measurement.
{"formula": "Bi2Ge2Te5", "space_group": "R3m", "property": "lattice thermal conductivity", "of": {"temperature_K": 600}, "method": {"name": "the phonons' Boltzmann equation with three-phonon, four-phonon and isotope scattering, and wave-like tunnelling between branches, on forces from r²SCAN+rVV10", "program": "The DFT code, phono3py 4.13 and FourPhonon 1.3, with our own scripts for the force constants", "known_error": "In our test of r²SCAN+rVV10 near 300 K on 14 crystals of layers or chains, and none of molecules, it was typically a factor of 1.4 from the measured value, and mostly too high."}, "notes": ["The crystal is taken as perfectly ordered, and any mixing of its elements on one kind of site, as in a solid solution, would usually lower the conductivity, and greatly if their masses differ widely.", "The conductivity is a mean over directions, for the perfect lattice as it is at 0 K, whether or not that survives to this temperature.", "The force constants were fitted to the forces in 158 randomly displaced supercells, with Born charges found by perturbation theory with r²SCAN.", "The strongest bonds set the cubic forces' share, which says little of a loosely held atom.", "The carriers' medians are weighted by the heat that each mode carries, and that of the free path needn't be the product of the other two. These medians follow whichever modes still carry the heat, so more scattering can raise them.", "Branches are counted from the lowest at each wavevector.", "The phonons' mesh has 1,089 wavevectors, and a listed mode's share of the heat is that of all its equivalent wavevectors together. The modes nearest Γ also stand for the longer waves that the mesh misses, so their shares, and those of the lowest frequencies, depend on the mesh. The four-phonon rates are sampled at random, so the lifetime and share of a mode that is scattered mostly that way can be far off.", "Tunnelling between branches is in the conductivity, and is left out of the shares of the heat and of the medians.", "The grains' walls are taken to scatter every phonon.", "An element's sites are numbered in the order in which the structure lists them.", "Wavevectors q are in the reciprocal axes of the conventional cell.", "The vibrations are calculated without spin–orbit coupling, which can shift them with such heavy atoms.", "The remaining notes are on the crystal's structure and ground state.", "Without spin–orbit coupling, the gap in r²SCAN+rVV10 of a compound of Pb, Bi or Po can be far wider than the real one, as it is in PbTe and Bi₂Te₃.", "With spin–orbit coupling a gap in r²SCAN+rVV10 is usually too narrow, so it needn't be nearer the real one than the gap without."], "caution": "Some of these results are doubtful; see the notes after them.", "structure": {"cell": {"a": 4.264, "c": 54.364}, "sites": [["Bi", "3a", 0, 0, 0], ["Bi", "3a", 0, 0, 0.4108], ["Ge", "3a", 0, 0, 0.1944], ["Ge", "3a", 0, 0, 0.5936], ["Te", "3a", 0, 0, 0.1099], ["Te", "3a", 0, 0, 0.2999], ["Te", "3a", 0, 0, 0.5025], ["Te", "3a", 0, 0, 0.7045], ["Te", "3a", 0, 0, 0.9013]], "relaxed_in": "r²SCAN+rVV10", "starting_structure": "a calculated one from the Alexandria database"}, "values": {"conductivity_W_per_m_K": 0.72, "conductivity_by_axis_W_per_m_K": {"a": 0.96, "b": 0.96, "c": null}, "isotopically_pure_conductivity_W_per_m_K": 0.72, "conductivity_in_100_nm_grains_W_per_m_K": 0.65, "frequency_below_which_heat_is_carried_in_100_nm_grains_cm-1": {"50%": 37, "90%": 83}, "percent_of_heat_by_the_lowest_three_branches_in_100_nm_grains": 50, "lattice_thermal_diffusivity_mm2_per_s": 0.55, "isochoric_heat_capacity_MJ_per_m3_K": 1.3, "heat_carriers": {"median_free_path_nm": 6.9, "median_speed_km_per_s": 1.1, "median_lifetime_ps": 6.1, "percent_of_heat_capacity_that_carries_half_the_heat": 2.8}, "frequency_below_which_heat_is_carried_cm-1": {"50%": 33, "90%": 78}, "percent_of_heat_by_frequency_cm-1": {"0 to 20": 23, "20 to 40": 36, "40 to 60": 23, "60 to 80": 9, "80 to 100": 2, "100 to 120": 2, "120 to 140": 2, "over 140": 3}, "percent_of_heat_by_branch": {"1": 19, "2": 16, "3": 20, "4": 6, "5": 8, "6": 6, "7 to 27": 25}, "modes_that_carry_the_most_heat": [{"branch": 3, "at": "q = (0, 1/11, 1/3)", "equivalent_wavevectors": 6, "frequency_cm-1": 23, "speed_km_per_s": 2.0, "lifetime_ps": 17, "percent_of_heat": 2.0}, {"branch": 3, "at": "q = (1/11, 0, 0)", "equivalent_wavevectors": 6, "frequency_cm-1": 23, "speed_km_per_s": 2.0, "lifetime_ps": 16, "percent_of_heat": 1.9}, {"branch": 1, "at": "q = (1/11, 0, 1/3)", "equivalent_wavevectors": 6, "frequency_cm-1": 13, "speed_km_per_s": 1.5, "lifetime_ps": 28, "percent_of_heat": 1.7}, {"branch": 3, "at": "q = (0, 0, 1/3)", "equivalent_wavevectors": 2, "frequency_cm-1": 5, "speed_km_per_s": 2.4, "lifetime_ps": 160, "percent_of_heat": 1.6}, {"branch": 1, "at": "q = (1/11, 0, 0)", "equivalent_wavevectors": 6, "frequency_cm-1": 13, "speed_km_per_s": 1.5, "lifetime_ps": 23, "percent_of_heat": 1.6}, {"branch": 2, "at": "q = (1/11, 0, 1/3)", "equivalent_wavevectors": 6, "frequency_cm-1": 13, "speed_km_per_s": 1.7, "lifetime_ps": 15, "percent_of_heat": 1.3}, {"branch": 2, "at": "q = (1/11, 0, 0)", "equivalent_wavevectors": 6, "frequency_cm-1": 13, "speed_km_per_s": 1.8, "lifetime_ps": 12, "percent_of_heat": 1.3}, {"branch": 1, "at": "q = (1/11, 0, 2/3)", "equivalent_wavevectors": 6, "frequency_cm-1": 13, "speed_km_per_s": 1.4, "lifetime_ps": 27, "percent_of_heat": 1.2}], "heat_capacity_weighted_anharmonic_linewidth_percent_of_frequency": 4.4, "that_linewidth_without_four_phonon_scattering_percent": 2.8, "cubic_forces_at_classical_thermal_displacements_percent_of_harmonic": 29, "four_phonon_percent_of_heat_carrying_phonons_scattering": 17, "tunnelling_percent_of_conductivity": 17}, "ground_state": {"method": "r²SCAN+rVV10", "program": "dft", "energy_above_hull_meV_per_atom": 48, "magnetic_order": "none"}, "notes_on_the_results": {"notes": ["The lowest value by direction isn't settled, since much of it is tunnelling between modes, which this method overestimates across weakly bound layers or chains. So only the highest counts as a value.", "The conductivity would be 22% higher without four-phonon scattering, and 3% lower in the relaxation-time approximation.", "Tunnelling isn't calculated again for the mean values without four-phonon scattering, with one isotope of each element and in grains, but is held at 0.12 W/(m K).", "By the fitted force constants, the lowest optical mode at Γ is 25 cm⁻¹, moving the atoms mostly perpendicular to c, with 53% of its kinetic energy on Te (29% on Te3 and 11% on Te5), 26% on Ge (19% on Ge1) and 22% on Bi (16% on Bi2); and the lowest mode of the waves that double the cell, at q = (0, 0, 3/2), is 9 cm⁻¹, moving the atoms mostly perpendicular to c, with 51% of its kinetic energy on Te (12% on Te2 and 12% on Te4) and 40% on Bi (22% on Bi1 and 18% on Bi2). Under 40 cm⁻¹ the fit can be off by tens of cm⁻¹, and can hide a weak instability.", "At 600 K its phonons are strongly damped. Heat then also shifts their frequencies, which is left out, and can change the value by a third or more.", "A separate calculation of its harmonic spectrum, by frozen waves, found no imaginary mode at its own wavevectors.", "The remaining notes are on the crystal's structure and ground state.", "Another structure of this formula, one from the Materials Project in space group P-3m1, lies 12 meV per atom below the crystal."]}, "run_times": {"this_property": ["Drawing of randomly displaced supercells: 1 s on 4 vCPUs (Intel Xeon).", "r²SCAN+rVV10 single point, 162 runs: from 23 s (27 atoms, 36 k-points) to 77 s (45 atoms, 24 k-points) on 16 vCPUs (AMD EPYC), summing to 1.9 h.", "r²SCAN DFPT permittivity and Born charges with their ground state (9 atoms, 169 k-points, 1,728-point k-mesh for the density and further k-points of its own for the field's response): 10 min on 16 vCPUs (AMD EPYC).", "phono3py and FourPhonon, phonon Boltzmann transport with three-phonon scattering and randomly sampled four-phonon processes, after a fit of force constants to given forces (9 atoms, 1,089 three-phonon q-points): 3.6 min on 16 vCPUs (Intel Xeon).", "Together these used 34 vCPU-hours."]}}